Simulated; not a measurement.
{"formula": "ScRhPtSn", "space_group": "F-43m", "property": "orbital make-up of the electronic states", "method": {"name": "r²SCAN, with Löwdin's projections of the states", "program": "our DFT code", "known_error": "In our tests on 61 crystals, our DFT code and VASP agreed within 0.05 eV on a centre and 1 point on a share nine times in ten, but another choice of orbitals often changes a share by 10 to 60% of itself, and typically moves a centre by 0.1 eV, or by 0.3 for an early metal's d and 0.7 for a metal's p."}, "notes": ["Our DFT code projects the states on free atoms' orbitals, made orthogonal by Löwdin's method, and our own script averages over energy, so counts and shares are approximate.", "A shell's centre is the mean energy of the middle 80% of its filled states, over all its element's atoms, and its marks are the means around their 10% and 90% points. Its count includes its share of the bonds, so a formally empty shell has one too.", "Energies are from the Fermi level, and states are counted down to −12 eV, or −17 for Sc 3d, Sn 5s and Sn 5p. A shell may have gaps between its marks, so its centre is a mean and needn't be a level. Weight in a distant band can pull a mark far out, and the centre too.", "Densities of states are of both spins, and are converged to about 5%, except beside narrow peaks and in dips. Those at the Fermi level are averaged over about 0.1 eV, so beside a steep edge they take in its tail.", "The rest of the states lies in shells that aren't named, such as most elements' outer s, or in no orbital, as between the atoms. Most metals' empty p shells aren't projected on, so their neighbours' counts and shares take in part of that weight.", "The d shell of Sc is wide enough to take in part of the neighbours' states, so its weight in the filled states and at the Fermi level can be too high.", "These states are calculated without spin–orbit coupling, which would split Pt 5d and Sn 5p."], "structure": {"cell": {"a": 6.485}, "sites": [["Sc", "4a", 0, 0, 0], ["Rh", "4c", 0.25, 0.25, 0.25], ["Pt", "4d", 0.75, 0.75, 0.75], ["Sn", "4b", 0.5, 0.5, 0.5]], "relaxed_in": "r²SCAN", "starting_structure": "a calculated one from the Alexandria database"}, "values": {"filled_shells": {"Sc 3d": {"electrons_per_atom": 1.8, "centre_eV": -3.03, "lower_mark_eV": -6.2, "upper_mark_eV": -0.6}, "Rh 4d": {"electrons_per_atom": 8.6, "centre_eV": -2.48, "lower_mark_eV": -4.6, "upper_mark_eV": -0.9}, "Pt 5d": {"electrons_per_atom": 9.0, "centre_eV": -3.96, "lower_mark_eV": -5.3, "upper_mark_eV": -2.0}, "Sn 5s": {"electrons_per_atom": 1.3, "centre_eV": -8.77, "lower_mark_eV": -10.0, "upper_mark_eV": -3.3}, "Sn 5p": {"electrons_per_atom": 2.9, "centre_eV": -4.26, "lower_mark_eV": -6.3, "upper_mark_eV": -1.0}}, "states_at_the_fermi_level_per_eV_per_atom": 0.56, "mean_states_per_eV_per_atom_in_ranges_from_the_fermi_level": {"−1.5 to 0 eV": 0.44, "−0.3 to 0 eV": 0.71, "0 to 0.3 eV": 0.5, "0 to 1.5 eV": 0.46}, "shares_at_the_fermi_level_percent": {"Rh 4d": 35, "Sc 3d": 18, "Sn 5p": 17, "Pt 5d": 16, "Sn 5s": 3, "the rest": 10}, "states_at_the_fermi_level_per_eV_per_atom_of_its_element": {"Sc 3d": 0.4, "Rh 4d": 0.79, "Pt 5d": 0.36, "Sn 5s": 0.074, "Sn 5p": 0.39}}, "ground_state": {"method": "r²SCAN", "program": "our DFT code", "energy_above_hull_meV_per_atom": 83, "magnetic_order": "none"}, "notes_on_the_results": {"notes": ["Within 1.5 eV of the Fermi level the density of states, per eV and atom and averaged over about 0.1 eV, is highest (1.18) at −0.40 eV. It stays above half of that from −0.53 to −0.03 eV. Within 1.5 eV of the Fermi level it is lowest (0.098) at −0.90 eV."]}, "run_times": {"this_property": ["Our DFT code, r²SCAN single point with density of states (4 atoms, 10×10×10 k-mesh, 18×18×18 k-mesh for the density of states): 26 s on 4 vCPUs (Intel Xeon)."]}}